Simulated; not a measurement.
{"formula": "SrPb5S6", "space_group": "C2/m", "property": "spin–orbit splittings at the band edges", "method": {"name": "r²SCAN with spin–orbit coupling", "program": "dft", "known_error": "In our tests on 11 semiconductors with no atom heavier than tellurium, r²SCAN's split-off energies were typically 5% under the measured ones (in Carrier and Wei, arXiv:cond-mat/0403409), while its gaps are usually too narrow, and its spin splittings have had only one test against measurement (Sakano et al., arXiv:1205.3005)."}, "notes": ["The bands, and so the gap, were made self-consistent with spin–orbit coupling, with no atom moved.", "The crystal has an inversion, which with time reversal keeps every level twofold, so no band's spins are split.", "Coordinates of k are in the reciprocal axes of the conventional cell.", "The remaining notes are on the crystal's structure and ground state.", "Without spin–orbit coupling, the gap in r²SCAN+rVV10 of a compound of Pb, Bi or Po can be far wider than the real one, as it is in PbTe and Bi₂Te₃.", "With spin–orbit coupling a gap in r²SCAN+rVV10 is usually too narrow, so it needn't be nearer the real one than the gap without."], "values": {"r²SCAN_gap_without_the_coupling_eV": 1.28, "r²SCAN_gap_with_the_coupling_eV": 0.8, "valence_top_at": "zone-boundary point k = (0, 1, 0)", "conduction_bottom_at": "zone-boundary point k = (0, 1, 0)", "valence_spin_splitting_meV": 0, "valence_spin_splitting_coefficient_α_eV_Å": 0, "conduction_spin_splitting_meV": 0, "conduction_spin_splitting_coefficient_α_eV_Å": 0}, "structure": {"cell": {"a": 7.296, "b": 12.637, "c": 7.298, "beta": 109.47}, "sites": [["Sr", "2a", 0, 0, 0], ["Pb", "2d", 0, 0.5, 0.5], ["Pb", "4g", 0, 0.3334, 0], ["Pb", "4h", 0, 0.1668, 0.5], ["S", "4i", 0.2495, 0, 0.7503], ["S", "8j", 0.2493, 0.1665, 0.2491]], "relaxed_in": "r²SCAN+rVV10", "starting_structure": "a calculated one from the Alexandria database"}, "ground_state": {"method": "r²SCAN+rVV10", "program": "dft", "energy_above_hull_meV_per_atom": 6, "magnetic_order": "none"}, "notes_on_the_results": {"notes": ["Without the coupling, neither edge is a threefold level that lies clear of the other bands, so no split-off energy is given."]}, "run_times": {"this_property": ["r²SCAN single point, 2 runs (12 atoms): 9 s (32 k-points) and 19 s (5×5×5 k-mesh) on 4 vCPUs (Intel Xeon).", "r²SCAN single point with band energies (12 atoms, 32 k-points, bands at 79 k-points): 15 s on 16 vCPUs (Intel Xeon).", "r²SCAN single point with band energies, 2 runs (12 atoms, 32 k-points): 14 s (bands at 17 k-points) and 20 s (bands at 38 k-points) on 4 vCPUs (Intel Xeon).", "r²SCAN+SOC single point with band energies (12 atoms, 32 k-points, with a search for the band edges over many further k-points): 11 s on 16 vCPUs (AMD EPYC).", "Together these used 11 vCPU-minutes."]}}